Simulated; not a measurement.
{"formula": "Hf2Pd2GaSb", "space_group": "I-42d", "property": "orbital make-up of the electronic states", "method": {"name": "r²SCAN, with Löwdin's projections of the states", "program": "our DFT code", "known_error": "In our tests on 61 crystals, our DFT code and VASP agreed within 0.05 eV on a centre and 1 point on a share nine times in ten, but another choice of orbitals often changes a share by 10 to 60% of itself, and typically moves a centre by 0.1 eV, or by 0.3 for an early metal's d and 0.7 for a metal's p."}, "notes": ["Our DFT code projects the states on free atoms' orbitals, made orthogonal by Löwdin's method, and our own script averages over energy, so counts and shares are approximate.", "A shell's centre is the mean energy of the middle 80% of its filled states, over all its element's atoms, and its marks are the means around their 10% and 90% points. Its count includes its share of the bonds, so a formally empty shell has one too.", "Energies are from the valence-band top, and states are counted down to −12 eV, or −17 for Hf 5d, Ga 4s, Ga 4p, Sb 5s and Sb 5p. A shell may have gaps between its marks, so its centre is a mean and needn't be a level. Weight in a distant band can pull a mark far out, and the centre too.", "The shares of the highest filled and the lowest empty state are means over any states that are degenerate with them. Those within 0.3 eV can differ, since a flatter band nearby can outweigh that state.", "The rest of the states lies in shells that aren't named, such as most elements' outer s, or in no orbital, as between the atoms. Most metals' empty p shells aren't projected on, so their neighbours' counts and shares take in part of that weight.", "These states are calculated without spin–orbit coupling, which would split Hf 5d and Sb 5p.", "The remaining notes are on the crystal's structure and ground state.", "In an intermetallic compound, boride, carbide or silicide of a transition metal, the gap in r²SCAN can be too wide as well as too narrow."], "structure": {"cell": {"a": 6.235, "c": 12.431}, "sites": [["Hf", "8c", 0, 0, 0.2435], ["Pd", "8d", 0.2469, 0.25, 0.125], ["Ga", "4a", 0, 0, 0], ["Sb", "4b", 0, 0, 0.5]], "relaxed_in": "r²SCAN", "starting_structure": "a calculated one from the Open Quantum Materials Database"}, "values": {"filled_shells": {"Hf 5d": {"electrons_per_atom": 2.9, "centre_eV": -2.42, "lower_mark_eV": -6.2, "upper_mark_eV": -0.4}, "Pd 4d": {"electrons_per_atom": 9.1, "centre_eV": -4.23, "lower_mark_eV": -5.4, "upper_mark_eV": -3.0}, "Ga 4s": {"electrons_per_atom": 1.2, "centre_eV": -6.36, "lower_mark_eV": -7.6, "upper_mark_eV": -2.6}, "Ga 4p": {"electrons_per_atom": 2.6, "centre_eV": -2.11, "lower_mark_eV": -5.1, "upper_mark_eV": -0.5}, "Sb 5s": {"electrons_per_atom": 1.5, "centre_eV": -10.29, "lower_mark_eV": -11.1, "upper_mark_eV": -4.9}, "Sb 5p": {"electrons_per_atom": 3.7, "centre_eV": -3.67, "lower_mark_eV": -5.8, "upper_mark_eV": -1.1}}, "shares_within_0.3_eV_of_the_valence_band_top_percent": {"Hf 5d": 74, "Ga 4p": 14, "Sb 5p": 3, "Pd 4d": 3, "the rest": 6}, "shares_within_0.3_eV_of_the_conduction_band_bottom_percent": {"Hf 5d": 57, "Pd 4d": 19, "Ga 4p": 13, "Sb 5p": 6, "the rest": 4}, "shares_of_the_highest_filled_state_percent": {"Hf 5d": 88, "Ga 4p": 3, "Sb 5p": 2, "Pd 4d": 1, "the rest": 6}, "shares_of_the_lowest_empty_state_percent": {"Hf 5d": 55, "Pd 4d": 22, "Ga 4p": 13, "Sb 5p": 6, "the rest": 4}}, "ground_state": {"method": "r²SCAN", "program": "our DFT code", "energy_above_hull_meV_per_atom": 0, "magnetic_order": "none"}, "run_times": {"this_property": ["Our DFT code, r²SCAN single point with density of states (12 atoms, 6×6×6 k-mesh, 10×10×10 k-mesh for the density of states): 38 s on 16 vCPUs (AMD EPYC)."]}}